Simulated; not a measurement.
{"material": "amorphous Si₃N₄", "defect": "Cr in place of Si", "method": "These results are calculated by density functional theory, in the hybrid HSE06 unless a key names another functional. The film is modelled by 6 periodic cells, with no surface, which were chosen from 32 for a low energy, a wide gap and few dangling bonds. First learned NEP potentials quenched them from the melt at about 20 K/ps and a chosen density, with springs against gas molecules, and the learned PET-MAD-S 1.6 annealed those. r²SCAN then aged each by keeping whichever of over 100 local disturbances lowered it, and r²SCAN+rVV10 relaxed it to zero stress. Plain r²SCAN then relaxed its atoms once more. Each site is a random Si atom of a cell. The film only relaxes about the defect, and isn't melted or annealed with it, so an impurity that was there during growth may be bonded otherwise. Our plane-wave PAW DFT code relaxed each charge at fixed volume and spin, first in r²SCAN (500 eV) from distorted starts and from the neighbouring charges' structures, and then in HSE06 (450 eV) from the best of those, at Γ. Spin–orbit coupling and zero-point motion are left out. Charged cells have Kumagai and Oba's correction, and vertical levels that of Gake et al., both in our own code, with the film's dielectric constants from perturbation theory in r²SCAN, at Γ in one to three of its cells.", "known_error": "In our tests, mostly on vacancies, H and main-group guests in oxides and nitrides, a site's thermodynamic level in HSE06 moved by 0.05 eV in VASP at the same structures (root mean square), by 0.2 in a cell four times as large, and by 0.2 with 60% more starts, which moved a mean of six sites by 0.1. Most hardly moved, and a few by 1 eV or more. Those starts moved HSE06's vertical levels by 0.4 eV, and formation energies in both HSE06 and r²SCAN by 0.2, apart from two sites in Si₃N₄. Where we compared them, HSE06's gaps of such cells lay from about 1.5 eV under measured ones (SiO₂ and AlN) to about 1 over (Nb₂O₅), so whether a level near an edge is in a real film's gap isn't settled.", "check_against_measurements": "We found no measured level of an identified defect in an amorphous nitride. In HSE06, eleven vertical levels in amorphous oxides were 0.9 eV from measured absorption, photoemission and detrapping energies (root mean square), which misses our bar of 0.6, though an absorption also has the attraction that these leave out. The error in a change was 1.2 eV, against 2.1 for predicting none. HSE06's thermodynamic levels in two silicate glasses failed against redox potentials in melts: under 80% of pairs were in order, and changes were worse than predicting none. A melt compensates each charge and these cells don't, and the errors follow the defect's charge, by about 1 eV for each unit.", "definitions": "A level is the Fermi level at which two relaxed charges are equal in energy, whatever barrier lies between them. A vertical level keeps the atoms of its first charge, and has no attraction between electron and hole. Each method's edges are its own highest filled and lowest empty levels of the same cell with nothing added. They can be tail states, and they and the film's own traps can lie on the miscoordinated atoms that a fast quench leaves. U is the level at which a charge gains an electron less that at which it loses one. It is given only at sites where every carrier is on or beside the defect, and the spin on the Cr changes in both steps with no bond between anions made or broken, so its mean needn't be the difference of the mean levels. A carrier counts as spread if under about half of it lies in a sphere of 15 atoms' volume. So small a cell can't hold a shallow, hydrogen-like state. A state with no unpaired electron is spin-restricted. Each method has its own state of each charge, which is the lowest that it found, except that one with a spread carrier has to be 0.7 eV lower to count, and one with a carrier trapped elsewhere 0.5 eV. Charges that weren't tried can be lower, as the film itself can trap further carriers. A bond is any contact within 0.45 Å of the covalent radii's sum that no third atom bridges at over 80°. Formation energies have the Fermi level at the method's own valence edge, and exchange atoms with bcc Cr and Si. They leave out what the glass itself gained, where undoing the defect shows a gain. If the Cr held all the change, its formal valence would be the charge plus 4. An atom's spin or share is that in its Voronoi cell.", "charges_tried": ["+2", "+1", "0", "−1", "−2"], "site": "6 of 6", "place_angstrom": [1.24, 7.14, 8.8], "bonds_of_the_Si_that_was_there_in_r2scan": "N at 1.69, N at 1.75, N at 1.75, N at 1.75 Å", "the_host_cells_atoms_by_number_of_bonds_in_r2scan": {"N": {"2": 1, "3": 60, "4": 3}, "Si": {"4": 46, "5": 2}}, "structure_before_relaxing_made_from_the_r2scan_host": {"lattice_angstrom": [[10.866, -0.088, 0.295], [-0.088, 10.494, 0.04], [0.295, 0.04, 10.724]], "positions_angstrom": {"N1": [0.56, 8.47, 8.02], "N2": [6.77, 1.31, 4.65], "N3": [5.46, 4.02, 6.15], "N4": [11.08, 0.32, 6.67], "N5": [6.6, 5.44, 7.87], "N6": [0.58, 2.93, 6.94], "N7": [1.44, 10.17, 0.39], "N8": [7.88, 6.0, 10.3], "N9": [8.5, 2.17, 2.71], "N10": [9.16, 0.1, 4.57], "N11": [7.4, 5.54, 5.11], "N12": [8.8, 4.0, 6.97], "N13": [10.14, 1.67, 0.5], "N14": [2.56, 9.46, 6.2], "N15": [0.53, 8.18, 5.36], "N16": [10.78, 8.97, 2.85], "N17": [2.85, 3.93, 5.92], "N18": [7.27, 5.29, 2.46], "N19": [3.77, 9.6, 8.88], "N20": [6.74, 8.08, 8.52], "N21": [9.9, 2.83, 4.82], "N22": [2.49, 5.02, 10.79], "N23": [3.82, 8.86, 0.98], "N24": [2.73, 0.16, 2.77], "N25": [8.17, 10.1, 2.03], "N26": [4.64, 6.51, 2.17], "N27": [5.17, 9.72, 3.69], "N28": [9.37, 2.07, 8.68], "N29": [5.74, 4.02, 1.01], "N30": [5.74, 1.39, 2.04], "N31": [5.2, 10.49, 7.02], "N32": [3.22, 2.82, 1.86], "N33": [2.08, 2.42, 10.16], "N34": [2.97, 1.57, 7.5], "N35": [4.16, 4.04, 8.75], "N36": [0.48, 3.46, 2.01], "N37": [10.99, 0.88, 2.86], "N38": [0.36, 0.39, 8.91], "N39": [8.87, 3.8, 0.54], "N40": [10.94, 6.4, 10.22], "N41": [3.0, 8.14, 3.52], "N42": [2.31, 6.0, 8.01], "N43": [2.71, 6.46, 5.18], "N44": [4.73, 4.79, 3.91], "N45": [5.19, 7.09, 4.96], "N46": [8.89, 6.88, 6.83], "N47": [2.33, 7.55, 10.11], "N48": [9.02, 7.32, 1.6], "N49": [9.65, 6.61, 4.09], "N50": [7.03, 9.1, 5.88], "N51": [7.68, 1.71, 10.8], "N52": [6.64, 2.66, 8.36], "N53": [9.05, 9.47, 7.54], "N54": [0.88, 6.53, 1.98], "N55": [0.31, 5.39, 5.89], "N56": [9.08, 8.6, 9.98], "N57": [6.46, 8.27, 0.68], "N58": [6.57, 10.36, 9.38], "N59": [4.82, 1.87, 10.21], "N60": [4.96, 6.52, 9.99], "N61": [7.26, 7.85, 3.43], "N62": [4.25, 1.96, 4.33], "N63": [1.7, 2.18, 4.42], "N64": [8.2, 1.24, 6.52], "Si65": [0.89, 9.34, 6.56], "Si66": [2.95, 9.13, 10.43], "Si67": [10.32, 6.74, 5.67], "Si68": [1.88, 3.47, 0.88], "Si69": [6.73, 0.32, 6.06], "Si70": [2.07, 5.41, 6.33], "Si71": [3.76, 9.37, 2.68], "Si72": [5.75, 5.49, 5.22], "Si73": [10.85, 1.45, 8.01], "Si74": [4.27, 3.53, 5.05], "Si75": [6.41, 1.53, 9.67], "Si76": [9.79, 2.87, 1.7], "Si77": [5.62, 3.99, 7.84], "Si78": [1.17, 6.35, 0.41], "Si79": [3.48, 2.45, 9.13], "Si80": [1.11, 10.22, 2.11], "Si81": [9.62, 10.22, 3.07], "Si82": [3.46, 5.54, 9.41], "Si83": [9.39, 6.96, 10.65], "Si84": [5.44, 9.52, 8.44], "Si85": [6.53, 6.42, 9.26], "Si86": [8.01, 6.3, 3.68], "Si87": [8.48, 1.75, 4.43], "Si88": [5.54, 5.07, 2.37], "Si89": [2.92, 1.78, 3.28], "Si90": [7.44, 4.7, 0.83], "Si91": [7.69, 8.43, 1.91], "Si92": [6.12, 8.46, 4.52], "Si93": [4.84, 7.47, 0.77], "Si94": [11.19, 2.34, 3.77], "Si95": [7.95, 5.44, 6.74], "Si96": [9.18, 2.37, 10.31], "Si97": [10.43, 7.3, 2.68], "Si98": [4.79, 2.54, 1.08], "Si99": [10.35, 3.78, 6.24], "Si100": [3.87, 6.66, 3.83], "Si101": [8.17, 2.56, 7.61], "Si102": [7.41, 8.99, 9.97], "Si103": [7.93, 8.29, 7.11], "Si104": [7.45, 1.14, 1.7], "Si105": [10.16, 9.35, 8.9], "Si106": [2.25, 8.09, 5.03], "Si107": [3.48, 10.44, 7.3], "Si108": [5.49, 0.96, 3.66], "Si109": [2.04, 2.47, 6.17], "Si110": [0.99, 1.05, 10.33], "Si111": [9.46, 0.06, 6.2], "Cr112": [1.24, 7.14, 8.8]}}, "gap_in_hse06_ev": 3.91, "gap_in_r2scan_ev": 3.02, "levels": [{"charges": "+2/+1", "above_valence_edge_in_hse06_ev": -0.18, "below_conduction_edge_in_hse06_ev": 4.1, "above_valence_edge_in_r2scan_ev": -0.93, "notes_on_hse06": ["Here it lies below the valence edge, so charge +2 is at best metastable.", "Here a carrier lies mainly on the film's atoms beyond the defect's first neighbours at charge +2, in a trap that the film has anyway or that the defect made."]}, {"charges": "+1/0", "above_valence_edge_in_hse06_ev": 0.31, "below_conduction_edge_in_hse06_ev": 3.6, "above_valence_edge_in_r2scan_ev": 0.17}, {"charges": "0/−1", "above_valence_edge_in_hse06_ev": 1.92, "below_conduction_edge_in_hse06_ev": 2.0, "above_valence_edge_in_r2scan_ev": 1.65}, {"charges": "−1/−2", "above_valence_edge_in_hse06_ev": 3.49, "below_conduction_edge_in_hse06_ev": 0.42, "above_valence_edge_in_r2scan_ev": 3.05}], "vertical_levels": [{"from_charge": "+1", "to_charge": "0", "above_valence_edge_in_hse06_ev": 1.02, "below_conduction_edge_in_hse06_ev": 2.89}, {"from_charge": "0", "to_charge": "−1", "above_valence_edge_in_hse06_ev": 2.94, "below_conduction_edge_in_hse06_ev": 0.98}, {"from_charge": "−1", "to_charge": "0", "above_valence_edge_in_hse06_ev": 0.94, "below_conduction_edge_in_hse06_ev": 2.98}, {"from_charge": "−1", "to_charge": "−2", "above_valence_edge_in_hse06_ev": 4.36, "below_conduction_edge_in_hse06_ev": -0.44, "notes_on_hse06": ["Here it lies within the conduction band."]}, {"from_charge": "−2", "to_charge": "−1", "above_valence_edge_in_hse06_ev": 2.32, "below_conduction_edge_in_hse06_ev": 1.59}], "u_by_charge_in_hse06_ev": {"0": 1.61, "−1": 1.57}, "states_in_hse06": [{"charge": "+2", "unpaired_electrons": 2, "carriers": "some trapped elsewhere in the film", "formation_energy_in_r2scan_ev": 3.25, "correction_included_in_hse06_ev": 0.96, "bonds_of_the_added_Cr": "N at 1.72, N at 1.78, N at 1.80, N at 1.82 Å", "atoms_with_most_spin": [{"atom": "Cr112", "spin": 1.24}, {"atom": "N54", "spin": 0.78, "from_the_added_atom_angstrom": 4.0, "bonds": "Si at 1.68, Si at 1.70 Å"}, {"atom": "N1", "spin": -0.1, "from_the_added_atom_angstrom": 1.7, "bonds": "Cr at 1.72, Si at 1.73, Si at 1.77 Å"}], "other_minima": [{"uncorrected_energy_over_this_in_hse06_ev": 0.74, "unpaired_electrons": 0, "carriers": "on or beside the defect"}], "unpaired_electrons_tried_in_either_method": [0, 2], "starts": {"HSE06": 2, "r²SCAN": 13}, "largest_force_ev_per_angstrom": 0.022, "relaxed_positions_of_atoms_that_moved_over_0.15_angstrom": {"N47": [2.2, 7.65, 10.18]}}, {"charge": "+1", "unpaired_electrons": 1, "carriers": "on or beside the defect", "lowest_of_the_charges_tried_at_fermi_levels": "below 0.31 eV", "formation_energy_in_r2scan_ev": 2.32, "correction_included_in_hse06_ev": 0.28, "bonds_of_the_added_Cr": "N at 1.73, N at 1.77, N at 1.79, N at 1.80 Å", "atoms_with_most_spin": [{"atom": "Cr112", "spin": 1.19}], "other_minima": [{"uncorrected_energy_over_this_in_hse06_ev": -0.01, "unpaired_electrons": 3, "carriers": "some trapped elsewhere in the film"}], "unpaired_electrons_tried_in_either_method": [1, 3], "starts": {"HSE06": 2, "r²SCAN": 15}, "largest_force_ev_per_angstrom": 0.01}, {"charge": "0", "unpaired_electrons": 2, "carriers": "on or beside the defect", "lowest_of_the_charges_tried_at_fermi_levels": "above 0.31 eV and below 1.92 eV", "formation_energy_in_r2scan_ev": 2.49, "bonds_of_the_added_Cr": "N at 1.79, N at 1.82, N at 1.83, N at 1.86 Å", "atoms_with_most_spin": [{"atom": "Cr112", "spin": 1.94}], "unpaired_electrons_tried_in_either_method": [0, 2], "starts": {"HSE06": 1, "r²SCAN": 10}, "largest_force_ev_per_angstrom": 0.042}, {"charge": "−1", "unpaired_electrons": 3, "carriers": "on or beside the defect", "lowest_of_the_charges_tried_at_fermi_levels": "above 1.92 eV and below 3.49 eV", "formation_energy_in_r2scan_ev": 4.14, "correction_included_in_hse06_ev": 0.13, "bonds_of_the_added_Cr": "N at 1.87, N at 1.89, N at 1.93, N at 1.97 Å", "atoms_with_most_spin": [{"atom": "Cr112", "spin": 2.79}], "unpaired_electrons_tried_in_either_method": [1, 3], "starts": {"HSE06": 1, "r²SCAN": 15}, "largest_force_ev_per_angstrom": 0.009, "relaxed_positions_of_atoms_that_moved_over_0.15_angstrom": {"N42": [2.59, 5.88, 7.87], "N47": [2.42, 7.4, 10.02], "Cr112": [1.18, 6.92, 8.56]}}, {"charge": "−2", "unpaired_electrons": 4, "carriers": "on or beside the defect", "lowest_of_the_charges_tried_at_fermi_levels": "above 3.49 eV", "formation_energy_in_r2scan_ev": 7.19, "correction_included_in_hse06_ev": 0.69, "bonds_of_the_added_Cr": "N at 1.94, N at 1.95, N at 1.97, N at 2.41 Å", "atoms_with_most_spin": [{"atom": "Cr112", "spin": 3.6}], "other_minima": [{"uncorrected_energy_over_this_in_hse06_ev": 0.1, "unpaired_electrons": 2, "carriers": "some trapped elsewhere in the film"}], "unpaired_electrons_tried_in_either_method": [0, 2, 4], "starts": {"HSE06": 2, "r²SCAN": 18}, "largest_force_ev_per_angstrom": 0.032, "relaxed_positions_of_atoms_that_moved_over_0.15_angstrom": {"N40": [10.81, 6.31, 10.38], "N42": [2.6, 5.89, 7.83], "N47": [2.5, 7.36, 10.11], "Si66": [2.92, 8.99, 10.38], "Si82": [3.37, 5.74, 9.42], "Cr112": [0.93, 6.7, 8.41]}}]}